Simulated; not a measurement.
{"formula": "GeSi", "space_group": "F-43m", "property": "point defect", "of": {"defect": "interstitial H"}, "method": {"name": "HSE06 supercell at one k-point, with the atoms held where r²SCAN left them after a search in PBEsol, and corrected for its size", "program": "VASP 6.6.1, with our DFT code for the band gap and the permittivities, our DFT code for the step to the valence-band top, and pydefect 0.10.1 for the correction", "known_error": "Hydrogen's levels were 0.09 eV from measured ones on average in eight semiconductors. Any check of this hybrid's levels against measurement, here or in the notes, used r²SCAN's step from the supercell's highest filled level to the valence-band top. None was repeated with the hybrid's own step, which is used here. That step is calculated in our DFT code, and is taken to be the same in VASP."}, "notes": ["Only the nearest neighbours are listed, so longer bonds may be left out."], "caution": "Some of these results are doubtful; see the notes after them.", "values": {"host_band_gap_eV": 1.1, "stable_charges": [1, -1], "transition_levels": [{"charges": "+1/-1", "above_valence_band_eV": 0.51, "below_conduction_band_eV": 0.59}]}, "structure": {"cell": {"a": 5.545}, "sites": [["Ge", "4a", 0, 0, 0], ["Si", "4c", 0.25, 0.25, 0.25]], "relaxed_in": "r²SCAN", "starting_structure": "a calculated one from the Materials Project"}, "ground_state": {"method": "r²SCAN", "program": "our DFT code", "energy_above_hull_meV_per_atom": 13, "magnetic_order": "none"}, "notes_on_the_results": {"notes": ["Charges from +1 to −1 were calculated, in a supercell of 54 atoms whose images lie 11.8 Å apart. There, at one mean-value k-point, away from Γ, VASP relaxed 13 defect structures with PBEsol, and then, with r²SCAN, the best at each charge that the defect held. A relaxation stops, often at its first step in the second functional, once it is predicted to gain under 4 meV more in the first or 8 meV in the second, and that gain is counted. One that runs out of steps may have up to 50 meV left. The size correction (after Kumagai and Oba) uses a static permittivity of 13.0.", "VASP then ran HSE06 on three of the defect's structures and on the perfect cell, with the atoms held. Those are the states that were stable in r²SCAN or might become so, and the hybrid hasn't tested any other charge. The valence-band top is the perfect cell's highest level, moved by HSE06's own step from its k-point to the true top, and the gap of 1.1 eV is HSE06's by our DFT code. The step from the perfect cell's highest filled level to the valence-band top is 0.26 eV, by two HSE06 runs in our DFT code on r²SCAN's structures: the perfect supercell at its one k-point, and the crystal's own cell on a k-mesh. Having only one k-point shifts that level, usually downwards through the exact exchange, and counting the step from it cancels that error.", "As the Fermi level rises through the gap, the defect's charge goes from +1 to −1. (+1/−1) lies 0.51 eV above the valence-band top and 0.59 eV below the conduction-band bottom. It takes more than one electron at once (negative U), and there the charge 0 lies 0.31 eV higher.", "Counting from the valence-band top, the study from r²SCAN's energies, in the same gap, has (+1/−1) at 0.49 eV.", "At a charge of +1, it has 1 Si at 1.53 Å and 1 Ge at 1.67 Å. At a charge of −1, it has 1 Si at 1.60 Å.", "Another form of this crystal is 5 meV per atom lower, so this one may be unstable to a distortion that this supercell can't hold.", "The remaining notes are on the crystal's structure and ground state.", "At its size, the gap in r²SCAN is typically 20 to 40% too narrow, by our tests, and can be under half the real one."]}, "run_times": {"this_property": ["Our DFT code, r²SCAN single point (2 atoms, 6×6×6 k-mesh): 2 s on 4 vCPUs (AMD EPYC 9R05).", "Our DFT code, HSE06 single point with band energies (2 atoms, 7×7×7 k-mesh, bands at 2 k-points): 6 s on 16 vCPUs (AMD EPYC).", "Our DFT code, r²SCAN single point with band energies (2 atoms, 432 k-points, bands at 4 k-points): 3 s on 4 vCPUs (Intel Xeon 6975P-C).", "Our DFT code, r²SCAN DFPT Γ-point phonons, permittivity and Born charges with their ground state (2 atoms, 7×7×7 k-mesh, 10×10×10 k-mesh for the density and further k-points of its own for the field's response): 12 s on 4 vCPUs (Intel Xeon 6975P-C).", "pydefect, finite-size charge corrections, 15 runs: 2 to 3 s each on 4 vCPUs (AMD EPYC), summing to 32 s.", "Our DFT code, HSE06 single point of the perfect supercell for the step to the valence-band top (54 atoms, 1 k-point): 18 s on 16 vCPUs (Intel Xeon).", "Our DFT code, HSE06 single point with band edges for the step to the valence-band top (2 atoms, 576 k-points): 9 s on 16 vCPUs (Intel Xeon).", "Its runs, timed or not, include those on the perfect crystal, and the semilocal search for the defect's structures."]}}